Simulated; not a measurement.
{"formula": "Tl3Sr2USe6", "space_group": "C2/m", "property": "magnetic ordering temperature, exchange couplings and magnons", "method": {"name": "r²SCAN+rVV10 fit to collinear orders' energies, with a classical Monte Carlo", "program": "The DFT code and UppASD 6.0.2", "known_error": "Our tests had too few crystals with such spins to give its error."}, "notes": ["The couplings are from the energies of collinear orders, with the relaxed crystal held. 10 runs were made, in cells of up to 24 atoms. The k-meshes have 12 to 18 points.", "The Curie–Weiss temperature is much rougher than an ordering temperature, and can have the wrong sign where couplings compete.", "With the same couplings, quantum spins S would have mean-field and Curie–Weiss temperatures (S + 1)/S times as large as these classical ones.", "The remaining notes are on the crystal's structure and ground state.", "A partly filled 5f shell has several states in r²SCAN, and a calculation can end in one that is up to 0.1 eV per atom above the lowest, with another gap and another ranking of the magnetic orders.", "The ground state's moments on uranium are the spins alone, without the orbital moments that spin–orbit coupling brings. The real moments on uranium, and their order, may be quite different, or they may vanish.", "r²SCAN puts the filled 5f levels of uranium too high and the empty ones too low, so the real gap may be much wider than r²SCAN's.", "r²SCAN+rVV10 can choose the wrong magnetic order, or give one to a crystal that really has none."], "caution": "Some of these results are doubtful; see the notes after them.", "values": {"neel_temperature_K": null}, "structure": {"cell": {"a": 7.541, "b": 12.972, "c": 7.931, "beta": 108.09}, "sites": [["Tl", "2a", 0, 0, 0], ["Tl", "4g", 0, 0.3299, 0], ["Sr", "4h", 0, 0.1656, 0.5], ["U", "2d", 0, 0.5, 0.5], ["Se", "4i", 0.2734, 0, 0.721], ["Se", "8j", 0.2205, 0.35, 0.7107]], "relaxed_in": "r²SCAN+rVV10", "starting_structure": "a calculated one from the Alexandria database"}, "ground_state": {"method": "r²SCAN+rVV10", "program": "dft", "energy_above_hull_meV_per_atom": 0, "magnetic_order": "antiferromagnetic"}, "notes_on_the_results": {"notes": ["The fit is too poor for any of the figures below to be given as a value. Such a misfit comes from couplings of more than two spins, from orbitals that are filled differently in different orders, or from longer couplings than could be fitted.", "They are fitted to E = −Σ J e·e over pairs of unit vectors, so a positive J favours parallel spins. There are 4 couplings, out to 9.1 Å, which take in those of longer bonds. Of the couplings, 3 are too small to tell from none, and taken as none. The fit misses the energies by 1.6 meV per spin, where those energies span 7.4 meV per spin. The spins are U 1.0 μB, as their shares of the net moment when all are parallel. Spin–orbit coupling is left out, and the functional describes the f moments of U badly, so what follows may be far from the truth.", "The chief couplings in meV, each with the first atom's number of such neighbours and how their spins lie: U–U −2.50 (2 at 9.09 Å, opposed).", "All of one atom's couplings add up to: U +5.01 meV. In such a sum each counts as positive where it favours this order. In the model, parallel spins lie 5.0 meV per spin above this order, with the structure held.", "In the model this order is stable against every small turn, so no spiral, canting or other order lies lower.", "In a classical Monte Carlo (UppASD) it orders at 0.61 K, against 19 K in mean field. Its couplings of over a twentieth of the strongest join the spins only into chains. The Monte Carlo's figure then rests on what little holds the order together, and on the shape of the sample that was simulated, so it isn't given as a value. Whether and where the real crystal orders would also depend on quantum fluctuations and on the anisotropy, which is left out. The Curie–Weiss temperature is −19 K for these classical spins.", "Magnons, by UppASD's linear spin-wave theory without anisotropy: their band is 10 meV wide, and long waves travel at 14 km/s in the fastest direction. The long waves' speed in the slowest direction couldn't be settled. But the long waves depend too much on distant couplings for that to be given as a value."]}, "run_times": {"this_property": ["r²SCAN+rVV10 single point, 10 runs (24 atoms, spin-polarised): from 16 s (12 k-points) to 76 s (18 k-points) on 16 vCPUs (Intel Xeon), summing to 5.1 min.", "UppASD, classical Heisenberg Monte Carlo temperature scan with the model's ground state and spin waves (2 spins and 2 couplings per cell, supercells of some thousands of spins): 22 s on 16 vCPUs (AMD EPYC).", "Together these used 87 vCPU-minutes."]}}